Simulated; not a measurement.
{"formula": "Cu3Au", "space_group": "Pm-3m", "property": "relaxed structure and ground state", "method": {"name": "rev-vdW-DF2", "program": "VASP 6.6.1", "in_general": "The crystal is relaxed with density functional theory in VASP, a plane-wave PAW code, using rev-vdW-DF2, a nonlocal van der Waals functional, with spin. DFT starts from a learned potential's guess (PET-MAD or PET-OMat) where that lies near the starting structure, and from the starting structure too where the guess goes far. A few collinear magnetic orders are tried wherever a moment survives, and the relaxation keeps the starting symmetry unless such an order lowers it. All this is at 0 K, for perfectly ordered crystals, without zero-point energy, spin–orbit coupling or a Hubbard U. VASP gives the energies, forces and stresses, and our own optimiser moves the atoms and the cell, with the stress corrected for the finite cutoff.", "caveats": ["It also exists as a random alloy. This is the ordered form, which has the same cubic axes."]}, "structure": {"cell": {"a": 3.758}, "sites": [["Cu", "3c", 0, 0.5, 0.5], ["Au", "1a", 0, 0, 0]], "relaxed_in": "rev-vdW-DF2", "starting_structure": "a measured one from the Crystallography Open Database", "before_relaxation": {"space_group": "Pm-3m", "cell": {"a": 3.74}, "sites": [["Cu", "3c", 0, 0.5, 0.5], ["Au", "1a", 0, 0, 0]]}}, "values": {"volume_Å3_per_atom": 13.27, "density_g_per_cm3": 12.13, "formation_energy_eV_per_atom": -0.044, "band_gap_eV": 0.0, "magnetic_order": "none"}, "measured": ["Measured at an unlisted temperature: a = 3.740 Å (Crystal Structures, page 89, 1973; COD 9013496). The relaxed volume is 1.4% larger."], "notes_on_the_results": {"notes": ["Relaxed Cu₃Au: space group Pm-3m, 4 atoms in the primitive cell, 13.27 Å³ per atom, 12.13 g/cm³", "Neighbours: Cu has 8 Cu at 2.66 Å and 4 Au at 2.66 Å [cuboctahedron]. Au has 12 Cu at 2.66 Å [cuboctahedron]. The shortest Au–Au distance is 3.76 Å.", "Formation energy: −0.044 eV per atom, from fcc Cu (space group Fm-3m) and fcc Au (space group Fm-3m).", "Magnetism: no moments. No lower state came from starting with parallel spins.", "Band gap (rev-vdW-DF2): none, so it is a metal. The density of states at the Fermi level, averaged over about 0.1 eV, is 0.27 per eV per atom."]}, "run_times": {"this_calculation": ["VASP, rev-vdW-DF2 single point, 3 runs (4 atoms, light settings): from 15 s (500 k-points) to 32 s (500 k-points, spin-polarised) on 16 vCPUs, summing to 63 s.", "The learned potential PET-OMat, finite-difference Hessian to precondition DFT's relaxation, 2 runs (4 atoms): 9 s each on 4 vCPUs (AMD EPYC).", "VASP, rev-vdW-DF2 relaxation, 2 runs (4 atoms, 3 steps): 47 s (500 k-points) and 1.9 min (2,048 k-points) on 16 vCPUs (AMD EPYC).", "VASP, rev-vdW-DF2 single point with band energies (4 atoms, 864 k-points, bands at 85 k-points): 38 s on 16 vCPUs (Intel Xeon).", "Together these used 71 vCPU-minutes."]}}